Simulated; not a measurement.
{"formula": "YbIrGe", "space_group": "Pnma", "property": "electric field gradients and quadrupole couplings", "method": {"name": "r²SCAN", "program": "dft", "known_error": "These runs use the DFT code's usual PAW data, as the ground state did."}, "notes": ["The gradients are for atoms at rest. Vzz is the tensor's principal value of largest size. A coupling is the size of eQVzz/h, for the isotope's tabulated quadrupole moment Q (Stone, IAEA, INDC(NDS)-0833, 2021).", "Spin–orbit coupling is left out, which can move the gradients at and beside Yb and Ir. In our tests it moved some heavy elements' by next to nothing, and Bi's in Bi₂Se₃ by over half.", "The gradients are those of the magnetic state, whose order, uneven filling of the orbitals or slight distortion can give a site a gradient or an asymmetry that the structure's symmetry forbids. Where it makes a site's atoms differ, the largest is given. An NQR line leaves out the hyperfine field of that order, which would split it.", "The remaining notes are on the crystal's structure and ground state.", "r²SCAN binds trivalent Yb too weakly, by about 0.6 eV for each Yb atom beyond its usual error, and divalent YbCl₂ by 0.4, in our tests against measurement. It also puts Yb's filled 4f levels too high, which narrows the gap of a compound of divalent Yb or closes it."], "caution": "Some of these results are doubtful; see the notes after them.", "structure": {"cell": {"a": 6.958, "b": 4.288, "c": 7.381}, "sites": [["Yb", "4c", 0.0028, 0.25, 0.1857], ["Ir", "4c", 0.158, 0.25, 0.5643], ["Ge", "4c", 0.2973, 0.25, 0.8881]], "relaxed_in": "r²SCAN", "starting_structure": "a measured one from the Crystallography Open Database"}, "values": {"sites": {"Yb": {"Vzz_1e21_V_per_m2": null}, "Ir": {"Vzz_1e21_V_per_m2": -8.57, "asymmetry": 0.86, "Vzz_axis": "along c", "isotope": "191Ir", "quadrupole_coupling_size_MHz": 169, "highest_NQR_line_MHz": 94.3}, "Ge": {"Vzz_1e21_V_per_m2": 5.55, "asymmetry": 0.23, "isotope": "73Ge", "quadrupole_coupling_size_MHz": 26.3, "highest_NQR_line_MHz": 4.37}}}, "ground_state": {"method": "r²SCAN", "program": "dft", "energy_above_hull_meV_per_atom": 0, "magnetic_order": "antiferromagnetic", "kind_of_order_is_decided_in_this_method": false}, "notes_on_the_results": {"notes": ["In 10²¹ V/m², Vzz comes out as +5.24 (asymmetry 0.47) at Yb. That isn't given as a value, since the f shell may be partly filled, and this calculation can't be relied on for which of its orbitals are filled.", "By Löwdin's projections in the DFT code, Ir's d orbitals hold 8.08 electrons, and dxy + dx²−y² − (dxz + dyz)/2 − dz² is −0.11, with z along the axis of Vzz. These counts move charge from anions to cations, so they compare only between sites with like neighbours, and to about 0.03 electron. A positive imbalance makes Vzz more positive, but uneven p orbitals, which aren't counted, often outweigh it.", "The gradient at Ir is less sure than the known error says.", "At Ge, a coarser mesh of k-points may change the gradient by up to a quarter, or by 0.04 × 10²¹ V/m² where it is small.", "Where the asymmetry is near 1, Vzz's sign and axis say little.", "The remaining notes are on the crystal's structure and ground state.", "The magnetic order is undecided, since the lowest states are too close to rank with confidence. DFT often gives a metal weak moments that the real one lacks, so this one's may not be real.", "Spin–orbit coupling takes the ground state's density of states at the Fermi level from 1.57 to 2.09 per eV per atom. So large a change may come from a sharp peak, and is then unreliable.", "Spin–orbit coupling takes the ground state's largest spin moment from 0.38 to 0.26 μB."]}, "run_times": {"this_property": ["r²SCAN single point with electric field gradients (12 atoms, 840 k-points, spin-polarised): 4.4 min on 16 vCPUs (Intel Xeon).", "r²SCAN single point with electric field gradients on a coarser k-mesh as a check (12 atoms, 400 k-points, spin-polarised): 1.9 min on 16 vCPUs (Intel Xeon).", "r²SCAN single point (12 atoms, 400 k-points, spin-polarised): 8.4 min on 32 vCPUs (AMD EPYC).", "Together these used 6.2 vCPU-hours."]}}